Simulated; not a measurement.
{"formula": "Y2Cu2B2CN", "space_group": "P4mm", "property": "orbital make-up of the electronic states", "method": {"name": "r²SCAN, with Löwdin's projections of the states", "program": "our DFT code", "known_error": "In our tests on 61 crystals, our DFT code and VASP agreed within 0.05 eV on a centre and 1 point on a share nine times in ten, but another choice of orbitals often changes a share by 10 to 60% of itself, and typically moves a centre by 0.1 eV, or by 0.3 for an early metal's d and 0.7 for a metal's p."}, "notes": ["Our DFT code projects the states on free atoms' orbitals, made orthogonal by Löwdin's method, and our own script averages over energy, so counts and shares are approximate.", "A shell's centre is the mean energy of the middle 80% of its filled states, over all its element's atoms, and its marks are the means around their 10% and 90% points. Its count includes its share of the bonds, so a formally empty shell has one too.", "What a shell has below the lowest energy that is counted, as in the 2s bands of N, O and F, is left out, so its count can be short.", "Energies are from the Fermi level, and states are counted down to −12 eV. A shell may have gaps between its marks, so its centre is a mean and needn't be a level. Weight in a distant band can pull a mark far out, and the centre too.", "Densities of states are of both spins, and are converged to about 5%, except beside narrow peaks and in dips. Those at the Fermi level are averaged over about 0.1 eV, so beside a steep edge they take in its tail.", "The rest of the states lies in shells that aren't named, such as most elements' outer s, or in no orbital, as between the atoms. Most metals' empty p shells aren't projected on, so their neighbours' counts and shares take in part of that weight.", "The d shell of Y is wide enough to take in part of the neighbours' states, so its weight in the filled states and at the Fermi level can be too high."], "structure": {"cell": {"a": 3.531, "c": 7.831}, "sites": [["Y", "1a", 0, 0, 0], ["Y", "1b", 0.5, 0.5, 0.3196], ["Cu", "2c", 0.5, 0, 0.669], ["B", "1a", 0, 0, 0.4932], ["B", "1b", 0.5, 0.5, 0.8399], ["C", "1a", 0, 0, 0.3068], ["N", "1b", 0.5, 0.5, 0.0216]], "relaxed_in": "r²SCAN", "starting_structure": "a calculated one from the Open Quantum Materials Database"}, "values": {"filled_shells": {"Y 4d": {"electrons_per_atom": 1.7, "centre_eV": -3.4, "lower_mark_eV": -7.0, "upper_mark_eV": -0.6}, "Cu 3d": {"electrons_per_atom": 9.6, "centre_eV": -3.71, "lower_mark_eV": -5.2, "upper_mark_eV": -2.5}, "B 2p": {"electrons_per_atom": 2.4, "centre_eV": -4.36, "lower_mark_eV": -7.4, "upper_mark_eV": -0.9}, "C 2p": {"electrons_per_atom": 3.2, "centre_eV": -3.34, "lower_mark_eV": -5.4, "upper_mark_eV": -1.6}, "N 2p": {"electrons_per_atom": 4.0, "centre_eV": -5.09, "lower_mark_eV": -7.2, "upper_mark_eV": -2.9}}, "states_at_the_fermi_level_per_eV_per_atom": 0.22, "mean_states_per_eV_per_atom_in_ranges_from_the_fermi_level": {"−1.5 to 0 eV": 0.26, "−0.3 to 0 eV": 0.22, "0 to 0.3 eV": 0.24, "0 to 1.5 eV": 0.27}, "shares_at_the_fermi_level_percent": {"Y 4d": 33, "B 2p": 30, "Cu 3d": 11, "C 2p": 8, "N 2p": 6, "the rest": 12}, "states_at_the_fermi_level_per_eV_per_atom_of_its_element": {"Y 4d": 0.29, "Cu 3d": 0.1, "B 2p": 0.27, "C 2p": 0.13, "N 2p": 0.1}}, "ground_state": {"method": "r²SCAN", "program": "our DFT code", "energy_above_hull_meV_per_atom": 65, "magnetic_order": "none"}, "notes_on_the_results": {"notes": ["Within 1.5 eV of the Fermi level the density of states, per eV and atom and averaged over about 0.1 eV, is highest (0.38) at −0.95 eV. Within 1.5 eV of the Fermi level it is lowest (0.19) at −1.30 eV."]}, "run_times": {"this_property": ["Our DFT code, r²SCAN single point with density of states (8 atoms, 500 k-points, 3,249-point k-mesh for the density of states): 15 s on 16 vCPUs (AMD EPYC)."]}}